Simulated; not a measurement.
{"formula": "MgBeTe2", "space_group": "P-4m2", "property": "Bader charges", "method": {"name": "r²SCAN+rVV10, with Bader's analysis of the density", "program": "our DFT code", "known_error": "In our tests on over 100 crystals, our DFT code's and VASP's mean charges of an element differed by 0.01 e in the median, and by about 0.3 e at most, in perchlorates, where our DFT code's match a calculation with all the electrons."}, "notes": ["A Bader charge is not an oxidation state: in a salt it's usually smaller, and in an alloy it also counts how the atoms share the space.", "Our own script averages the atoms' charges, and gives any maximum of the density on a bond between two like atoms of a non-metal or metalloid to those atoms.", "The values leave out spin–orbit coupling.", "The remaining notes are on the crystal's structure and ground state.", "The gap in r²SCAN+rVV10 is typically 20 to 30% too narrow, by our tests.", "With spin–orbit coupling a gap in r²SCAN+rVV10 is usually too narrow, so it needn't be nearer the real one than the gap without."], "values": {"mean_charges_e": {"Mg": 1.6, "Be": 1.55, "Te": -1.57}, "mean_basin_volumes_Å3": {"Mg": 7.3, "Be": 3.3, "Te": 49.9}}, "structure": {"cell": {"a": 4.203, "c": 6.247}, "sites": [["Mg", "1a", 0, 0, 0], ["Be", "1c", 0.5, 0.5, 0.5], ["Te", "2g", 0, 0.5, 0.2847]], "relaxed_in": "r²SCAN+rVV10", "starting_structure": "a calculated one from the Alexandria database"}, "ground_state": {"method": "r²SCAN+rVV10", "program": "our DFT code", "energy_above_hull_meV_per_atom": 69, "magnetic_order": "none"}, "run_times": {"this_property": ["Our DFT code, r²SCAN+rVV10 single point with Bader charges (4 atoms, 384 k-points): 9 s on 4 vCPUs (AMD EPYC)."]}}